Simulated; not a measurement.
{"material": "amorphous Al₂Sn₂O₇ on AlGaAs₂", "family": "amorphous insulators on silicon, germanium and other cubic channels", "design": {"channel": "AlGaAs2", "host": "Sn", "guest": "Al", "share": 0.5, "nitrogen": 0}, "what": "one periodic stack of amorphous Al₂Sn₂O₇ and AlGaAs₂(001), with two interfaces", "formula": "Al50Ga24Sn26As40O103", "method": "A stack is periodic, with two abrupt interfaces on AlGaAs₂(001), and has no native oxide, interlayer, hydrogen or fixed charge. Both of the channel's faces end in Al and Ga. The insulator has just enough extra anions to take the electrons of the faces' cut bonds. The channel is an unstrained, ordered cell of eight atoms, and not a random alloy. The insulator was melted and quenched between the faces by the learned potential PET-MAD, with every mass set to 25 u, under restraints that keep the channel whole, its back bonds free of anions, the anions apart and the film unpolarised. Then r²SCAN relaxed it for up to about eight steps at one k-point, with the channel's inner planes held, and lined up the two sides by the potentials at their atoms. The insulator's edges are medians over 6 cells of the glass alone, which PET-MAD quenched and r²SCAN relaxed. They are from PBE0 with 1/ε∞ of exact exchange, in one snapshot of PET-MAD's zero-point and 300 K vibrations. The channel's edges are HSE06's at r²SCAN's lattice, with the valence edge raised as spin–orbit coupling raises r²SCAN's. The code is our DFT code, but for the channel's lattice and spin–orbit shift and the glass's ε∞, which are VASP's.", "check_against_measurements": {"summary": "This method failed its check, against internal photoemission from one group on 12 channels and photoemission from seven groups on silicon. Between channels, a change in the insulator's conduction edge over the channel's valence edge was 0.68 eV off (root mean square), where 0.5 was allowed and predicting no change gives 0.70. A change of insulator was 0.69 eV off for electrons, against 0.64, and 0.87 for holes, against 0.92. Without silica, both were about twice as far off as predicting no change. Against internal photoemission, the conduction edges of insulators other than silica lay 0.5 eV too low on silicon, on average, and 0.5 eV too high on germanium. Barriers for holes were 0.7 eV too high on average, and Al₂O₃'s and HfO₂'s on silicon 0.9 to 2.3 eV too high. Nine of the alloy channels weren't compared, SiGe among them. The channel's gap, which the barrier for electrons subtracts, is unchecked, as are the density, the permittivity and the bonds.", "properties": {}}, "caveats": ["The potential feels no long-range field, and it sets where the ions near the interface end up, and so the interface's dipole. Melting eight pairs again in r²SCAN moved their mean barriers by up to 0.7 eV, and the standard errors leave that out.", "A stack has a gap if r²SCAN gives it over 0.3 eV at its one k-point. The others are averaged in, and the mean is unsound if they are the majority.", "By our own rule, a cell is partly crystallised if its cations' strongest Bragg peak is over half a perfect crystal's. Glassy ones have 0.15 to 0.4 of it, and some lie between.", "The hybrid's gaps of these glasses can miss those of real films by about 2 eV either way. Silica's is 9.9 eV against a measured 8.9 (Afanas'ev and Stesmans, 2000)."], "this_stack": {"electron_barrier_ev": null, "hole_barrier_ev": null, "r2scan_gap_at_one_k_point_ev": 0.089}, "mean_of_all_stacks": {"electron_barrier_ev": null, "hole_barrier_ev": null, "percent_with_a_gap": 0.0}, "partly_crystallised": false, "strongest_bragg_peak_of_the_cations": 0.199, "mean_atom_of_the_channel_faces": {"bonds_to_insulator_anions": 2.375, "bonds_to_insulator_cations": 0.188, "bonds_along_the_face": 0.0, "share_with_under_four_bonds": 0.062}, "largest_force_left_ev_angstrom": 0.126, "quench_ps": 13.8, "structure_from_learned_potential": {"lattice_angstrom": [[11.347, 0.0, 0.0], [0.0, 11.347, 0.0], [0.0, 0.0, 31.471]], "sites_fractional": [["Al", 0.0218, 0.9387, 0.471], ["Ga", 0.2705, 0.2687, 0.4405], ["Al", 0.9986, 0.5006, 0.4589], ["Ga", 0.1998, 0.7131, 0.4687], ["Al", 0.479, 0.0372, 0.4784], ["Ga", 0.7427, 0.2386, 0.4307], ["Al", 0.4778, 0.4945, 0.4695], ["Ga", 0.7608, 0.7745, 0.4521], ["As", 0.113, 0.3763, 0.4055], ["As", 0.3872, 0.1169, 0.4068], ["As", 0.1244, 0.8662, 0.4057], ["As", 0.3707, 0.6277, 0.4152], ["As", 0.6127, 0.3809, 0.3998], ["As", 0.8862, 0.1067, 0.4044], ["As", 0.6138, 0.882, 0.4092], ["As", 0.8709, 0.6206, 0.41], ["Al", 0.9959, 0.2452, 0.3606], ["Ga", 0.2515, 0.9957, 0.3638], ["Al", 0.9967, 0.7461, 0.3625], ["Ga", 0.2508, 0.5045, 0.365], ["Al", 0.4964, 0.245, 0.359], ["Ga", 0.7446, 0.9926, 0.3622], ["Al", 0.498, 0.7487, 0.3655], ["Ga", 0.7494, 0.5019, 0.3612], ["As", 0.1246, 0.125, 0.3155], ["As", 0.3754, 0.375, 0.3155], ["As", 0.1246, 0.625, 0.3155], ["As", 0.3754, 0.875, 0.3155], ["As", 0.6246, 0.125, 0.3155], ["As", 0.8754, 0.375, 0.3155], ["As", 0.6246, 0.625, 0.3155], ["As", 0.8754, 0.875, 0.3155], ["Al", 0.0, 0.0, 0.2704], ["Ga", 0.25, 0.25, 0.2704], ["Al", 0.0, 0.5, 0.2704], ["Ga", 0.25, 0.75, 0.2704], ["Al", 0.5, 0.0, 0.2704], ["Ga", 0.75, 0.25, 0.2704], ["Al", 0.5, 0.5, 0.2704], ["Ga", 0.75, 0.75, 0.2704], ["As", 0.1246, 0.375, 0.2253], ["As", 0.3754, 0.125, 0.2253], ["As", 0.1246, 0.875, 0.2253], ["As", 0.3754, 0.625, 0.2253], ["As", 0.6246, 0.375, 0.2253], ["As", 0.8754, 0.125, 0.2253], ["As", 0.6246, 0.875, 0.2253], ["As", 0.8754, 0.625, 0.2253], ["Al", 0.0, 0.25, 0.1803], ["Ga", 0.25, 0.0, 0.1803], ["Al", 0.0, 0.75, 0.1803], ["Ga", 0.25, 0.5, 0.1803], ["Al", 0.5, 0.25, 0.1803], ["Ga", 0.75, 0.0, 0.1803], ["Al", 0.5, 0.75, 0.1803], ["Ga", 0.75, 0.5, 0.1803], ["As", 0.1246, 0.125, 0.1352], ["As", 0.3754, 0.375, 0.1352], ["As", 0.1246, 0.625, 0.1352], ["As", 0.3754, 0.875, 0.1352], ["As", 0.6246, 0.125, 0.1352], ["As", 0.8754, 0.375, 0.1352], ["As", 0.6246, 0.625, 0.1352], ["As", 0.8754, 0.875, 0.1352], ["Al", 0.0042, 0.9977, 0.0898], ["Ga", 0.2459, 0.2549, 0.089], ["Al", 0.0008, 0.5013, 0.0901], ["Ga", 0.2474, 0.7526, 0.0875], ["Al", 0.5049, 0.9981, 0.0914], ["Ga", 0.7473, 0.2547, 0.089], ["Al", 0.4971, 0.5089, 0.0868], ["Ga", 0.75, 0.7469, 0.0871], ["As", 0.1127, 0.3731, 0.0457], ["As", 0.3915, 0.1349, 0.0497], ["As", 0.1238, 0.879, 0.0397], ["As", 0.3793, 0.6457, 0.0414], ["As", 0.6343, 0.3898, 0.0436], ["As", 0.8788, 0.1268, 0.0494], ["As", 0.6165, 0.8726, 0.0437], ["As", 0.8845, 0.6233, 0.0423], ["Al", 0.9796, 0.2363, 0.9906], ["Ga", 0.2836, 0.9979, 0.0062], ["Al", 0.978, 0.7656, 0.9911], ["Ga", 0.261, 0.492, 0.0067], ["Al", 0.4836, 0.2883, 0.002], ["Ga", 0.7624, 0.993, 0.0053], ["Al", 0.4811, 0.7867, 0.9828], ["Ga", 0.7776, 0.4841, 0.9883], ["Sn", 0.6793, 0.2979, 0.6054], ["Al", 0.3624, 0.014, 0.9215], ["O", 0.6647, 0.1861, 0.6544], ["O", 0.61, 0.9003, 0.6026], ["O", 0.698, 0.4285, 0.9344], ["O", 0.3429, 0.2689, 0.683], ["O", 0.5185, 0.5335, 0.6934], ["Sn", 0.3538, 0.5643, 0.9045], ["Al", 0.1192, 0.958, 0.6784], ["O", 0.9152, 0.4214, 0.4978], ["Sn", 0.8657, 0.5722, 0.6116], ["Al", 0.8845, 0.7777, 0.8551], ["O", 0.3273, 0.4253, 0.7474], ["O", 0.8507, 0.3223, 0.9788], ["Al", 0.8289, 0.0041, 0.7015], ["O", 0.6297, 0.0341, 0.4963], ["Sn", 0.0678, 0.3579, 0.839], ["Al", 0.4939, 0.2169, 0.6685], ["O", 0.5653, 0.8141, 0.8275], ["O", 0.9978, 0.4669, 0.5891], ["O", 0.5568, 0.7673, 0.6656], ["O", 0.7462, 0.4569, 0.6388], ["Al", 0.5913, 0.2795, 0.7589], ["O", 0.9592, 0.2443, 0.8086], ["Sn", 0.7875, 0.2063, 0.8386], ["O", 0.2147, 0.584, 0.8624], ["Al", 0.1999, 0.1963, 0.6867], ["Al", 0.9656, 0.7619, 0.6851], ["O", 0.6808, 0.3592, 0.7202], ["Sn", 0.3515, 0.468, 0.6865], ["O", 0.1317, 0.8052, 0.6932], ["O", 0.8645, 0.2615, 0.8905], ["O", 0.4244, 0.5841, 0.8012], ["Al", 0.1257, 0.1475, 0.526], ["Al", 0.8196, 0.2965, 0.7363], ["O", 0.5254, 0.6753, 0.5698], ["O", 0.1011, 0.5939, 0.4776], ["O", 0.1351, 0.0692, 0.7156], ["O", 0.312, 0.2381, 0.5858], ["O", 0.6369, 0.2408, 0.8764], ["O", 0.5479, 0.2439, 0.9528], ["Al", 0.7016, 0.8218, 0.6452], ["O", 0.8841, 0.147, 0.7248], ["O", 0.2098, 0.527, 0.9487], ["O", 0.0287, 0.0753, 0.4938], ["O", 0.3084, 0.9271, 0.8195], ["Al", 0.8922, 0.9893, 0.9271], ["O", 0.0477, 0.4478, 0.8949], ["Sn", 0.3641, 0.3155, 0.5287], ["O", 0.3762, 0.9312, 0.4867], ["O", 0.2708, 0.0994, 0.9586], ["O", 0.3171, 0.7071, 0.6099], ["O", 0.233, 0.4429, 0.5513], ["O", 0.3771, 0.3886, 0.9945], ["O", 0.5898, 0.3315, 0.55], ["Sn", 0.7439, 0.541, 0.8883], ["Al", 0.6242, 0.0507, 0.6239], ["O", 0.664, 0.1296, 0.5762], ["O", 0.5236, 0.1805, 0.7241], ["O", 0.3851, 0.7209, 0.8678], ["Sn", 0.0661, 0.6277, 0.894], ["Sn", 0.0398, 0.1398, 0.7619], ["O", 0.2289, 0.2313, 0.4963], ["O", 0.6914, 0.4931, 0.8314], ["O", 0.9814, 0.6574, 0.6452], ["Al", 0.3184, 0.0776, 0.6035], ["O", 0.4356, 0.4898, 0.5255], ["O", 0.3709, 0.9307, 0.5849], ["O", 0.7599, 0.0698, 0.949], ["O", 0.463, 0.1675, 0.5124], ["O", 0.5352, 0.3571, 0.6442], ["O", 0.8014, 0.7976, 0.8092], ["O", 0.4712, 0.958, 0.8865], ["Sn", 0.2702, 0.8923, 0.5331], ["O", 0.0046, 0.0177, 0.8871], ["O", 0.8593, 0.8682, 0.9764], ["Sn", 0.676, 0.9378, 0.8047], ["Al", 0.5373, 0.4848, 0.8202], ["Al", 0.2988, 0.2899, 0.7761], ["O", 0.3466, 0.6498, 0.7017], ["Sn", 0.4722, 0.2962, 0.8947], ["O", 0.2401, 0.3745, 0.8195], ["O", 0.1038, 0.2774, 0.9596], ["O", 0.9855, 0.088, 0.9633], ["O", 0.4564, 0.8149, 0.7469], ["Al", 0.6169, 0.1763, 0.5252], ["O", 0.4655, 0.0939, 0.6338], ["O", 0.8348, 0.8588, 0.8997], ["O", 0.802, 0.7652, 0.6848], ["O", 0.9411, 0.6768, 0.7385], ["O", 0.0478, 0.7222, 0.9453], ["O", 0.2069, 0.0459, 0.5574], ["O", 0.1101, 0.2835, 0.6547], ["Al", 0.001, 0.5289, 0.7477], ["Sn", 0.3989, 0.7685, 0.8039], ["O", 0.1241, 0.8467, 0.4999], ["O", 0.0482, 0.9955, 0.7957], ["O", 0.3412, 0.1488, 0.7934], ["O", 0.5046, 0.3477, 0.7967], ["O", 0.4511, 0.6751, 0.9422], ["O", 0.0446, 0.7819, 0.8537], ["O", 0.814, 0.3237, 0.5642], ["Al", 0.2132, 0.7, 0.7213], ["O", 0.756, 0.7223, 0.6039], ["Al", 0.9565, 0.3656, 0.5498], ["O", 0.3875, 0.9107, 0.9694], ["O", 0.4954, 0.4724, 0.8763], ["O", 0.612, 0.829, 0.9514], ["Sn", 0.7767, 0.7411, 0.7477], ["O", 0.0645, 0.26, 0.5586], ["O", 0.2948, 0.7138, 0.5208], ["O", 0.6776, 0.7013, 0.8905], ["O", 0.6302, 0.5173, 0.4772], ["O", 0.1636, 0.2601, 0.7467], ["O", 0.3227, 0.38, 0.9097], ["O", 0.2365, 0.7159, 0.7788], ["O", 0.392, 0.3634, 0.464], ["O", 0.2855, 0.4771, 0.6291], ["O", 0.7306, 0.9754, 0.6595], ["O", 0.7151, 0.2541, 0.4881], ["Al", 0.4077, 0.0529, 0.8351], ["Sn", 0.1326, 0.9332, 0.8447], ["Sn", 0.2417, 0.5388, 0.7918], ["Sn", 0.7252, 0.4186, 0.5154], ["O", 0.8758, 0.8841, 0.4713], ["O", 0.2177, 0.0514, 0.6471], ["Sn", 0.1695, 0.3571, 0.6036], ["Sn", 0.4119, 0.0322, 0.7411], ["O", 0.7312, 0.2416, 0.7813], ["O", 0.6328, 0.6553, 0.746], ["O", 0.7651, 0.5553, 0.5541], ["Sn", 0.5287, 0.7935, 0.8923], ["Al", 0.5039, 0.69, 0.7131], ["O", 0.8965, 0.6243, 0.87], ["Al", 0.6759, 0.6851, 0.5555], ["Sn", 0.4656, 0.7985, 0.6107], ["O", 0.1437, 0.5614, 0.7286], ["O", 0.5311, 0.0382, 0.798], ["Sn", 0.3382, 0.5876, 0.565], ["O", 0.9172, 0.4093, 0.7347], ["O", 0.2227, 0.979, 0.8963], ["O", 0.9609, 0.9307, 0.6827], ["Sn", 0.7762, 0.9445, 0.5271], ["O", 0.1452, 0.2483, 0.8809], ["O", 0.7073, 0.7723, 0.5104], ["O", 0.7749, 0.0356, 0.8408], ["Al", 0.7546, 0.7693, 0.938], ["Sn", 0.1205, 0.1182, 0.9224], ["O", 0.7992, 0.621, 0.9515], ["Al", 0.6317, 0.4436, 0.6772], ["O", 0.3875, 0.1473, 0.8816], ["Sn", 0.7322, 0.2484, 0.9345], ["Al", 0.1696, 0.3763, 0.9239], ["O", 0.0542, 0.505, 0.8019], ["O", 0.7521, 0.9298, 0.7458]]}, "structure_after_r2scan": {"lattice_angstrom": [[11.347, 0.0, 0.0], [0.0, 11.347, 0.0], [0.0, 0.0, 31.471]], "sites_fractional": [["Al", 0.0236, 0.9199, 0.4766], ["Ga", 0.2714, 0.2619, 0.4416], ["Al", 0.9977, 0.4918, 0.4595], ["Ga", 0.2151, 0.6838, 0.4753], ["Al", 0.4803, 0.0319, 0.4798], ["Ga", 0.7584, 0.2158, 0.4349], ["Al", 0.478, 0.4856, 0.4734], ["Ga", 0.7629, 0.7634, 0.4564], ["As", 0.116, 0.3724, 0.4065], ["As", 0.3897, 0.1102, 0.4076], ["As", 0.0747, 0.921, 0.4013], ["As", 0.3659, 0.6237, 0.4181], ["As", 0.6301, 0.3619, 0.4029], ["As", 0.898, 0.0918, 0.397], ["As", 0.6237, 0.87, 0.4086], ["As", 0.8704, 0.6166, 0.4106], ["Al", 0.0013, 0.2496, 0.3588], ["Ga", 0.2491, 0.0029, 0.3622], ["Al", 0.9912, 0.7477, 0.3626], ["Ga", 0.2498, 0.5021, 0.3648], ["Al", 0.4979, 0.2445, 0.3601], ["Ga", 0.7388, 0.9879, 0.3593], ["Al", 0.4921, 0.7467, 0.366], ["Ga", 0.7478, 0.4978, 0.3612], ["As", 0.1246, 0.125, 0.3155], ["As", 0.3754, 0.375, 0.3155], ["As", 0.1246, 0.625, 0.3155], ["As", 0.3754, 0.875, 0.3155], ["As", 0.6246, 0.125, 0.3155], ["As", 0.8754, 0.375, 0.3155], ["As", 0.6246, 0.625, 0.3155], ["As", 0.8754, 0.875, 0.3155], ["Al", 0.0, 0.0, 0.2704], ["Ga", 0.25, 0.25, 0.2704], ["Al", 0.0, 0.5, 0.2704], ["Ga", 0.25, 0.75, 0.2704], ["Al", 0.5, 0.0, 0.2704], ["Ga", 0.75, 0.25, 0.2704], ["Al", 0.5, 0.5, 0.2704], ["Ga", 0.75, 0.75, 0.2704], ["As", 0.1246, 0.375, 0.2253], ["As", 0.3754, 0.125, 0.2253], ["As", 0.1246, 0.875, 0.2253], ["As", 0.3754, 0.625, 0.2253], ["As", 0.6246, 0.375, 0.2253], ["As", 0.8754, 0.125, 0.2253], ["As", 0.6246, 0.875, 0.2253], ["As", 0.8754, 0.625, 0.2253], ["Al", 0.0, 0.25, 0.1803], ["Ga", 0.25, 0.0, 0.1803], ["Al", 0.0, 0.75, 0.1803], ["Ga", 0.25, 0.5, 0.1803], ["Al", 0.5, 0.25, 0.1803], ["Ga", 0.75, 0.0, 0.1803], ["Al", 0.5, 0.75, 0.1803], ["Ga", 0.75, 0.5, 0.1803], ["As", 0.1246, 0.125, 0.1352], ["As", 0.3754, 0.375, 0.1352], ["As", 0.1246, 0.625, 0.1352], ["As", 0.3754, 0.875, 0.1352], ["As", 0.6246, 0.125, 0.1352], ["As", 0.8754, 0.375, 0.1352], ["As", 0.6246, 0.625, 0.1352], ["As", 0.8754, 0.875, 0.1352], ["Al", 0.004, 0.9971, 0.0897], ["Ga", 0.2453, 0.2543, 0.0897], ["Al", 0.0005, 0.501, 0.09], ["Ga", 0.247, 0.7527, 0.0881], ["Al", 0.5045, 0.9989, 0.091], ["Ga", 0.7473, 0.2533, 0.0898], ["Al", 0.4974, 0.5083, 0.0867], ["Ga", 0.7507, 0.7463, 0.0879], ["As", 0.1113, 0.3686, 0.0449], ["As", 0.3897, 0.136, 0.0491], ["As", 0.1245, 0.8777, 0.0395], ["As", 0.3769, 0.6436, 0.041], ["As", 0.6338, 0.3858, 0.0433], ["As", 0.8764, 0.1244, 0.0491], ["As", 0.6158, 0.8693, 0.0436], ["As", 0.8825, 0.6225, 0.0423], ["Al", 0.9796, 0.2294, 0.9906], ["Ga", 0.2856, 0.9948, 0.0064], ["Al", 0.9805, 0.7639, 0.9926], ["Ga", 0.2583, 0.4889, 0.0065], ["Al", 0.4807, 0.287, 0.0015], ["Ga", 0.7616, 0.9882, 0.005], ["Al", 0.4825, 0.7809, 0.9835], ["Ga", 0.7763, 0.4769, 0.9893], ["Sn", 0.692, 0.2819, 0.6073], ["Al", 0.3644, 0.0052, 0.9218], ["O", 0.7098, 0.1686, 0.6535], ["O", 0.6117, 0.889, 0.604], ["O", 0.6954, 0.4199, 0.9346], ["O", 0.3328, 0.2637, 0.6845], ["O", 0.5088, 0.5155, 0.6933], ["Sn", 0.3577, 0.5542, 0.906], ["Al", 0.1186, 0.9491, 0.6781], ["O", 0.9162, 0.409, 0.4975], ["Sn", 0.868, 0.5624, 0.6117], ["Al", 0.8906, 0.7645, 0.8557], ["O", 0.3226, 0.4185, 0.7506], ["O", 0.8513, 0.3159, 0.9781], ["Al", 0.8309, 0.9939, 0.7014], ["O", 0.6312, 0.0262, 0.4961], ["Sn", 0.0725, 0.3453, 0.8373], ["Al", 0.4754, 0.2121, 0.6698], ["O", 0.5706, 0.8037, 0.8286], ["O", 0.0014, 0.4547, 0.5896], ["O", 0.5619, 0.7503, 0.6667], ["O", 0.7458, 0.4511, 0.6389], ["Al", 0.5947, 0.2747, 0.7578], ["O", 0.9607, 0.2329, 0.8091], ["Sn", 0.784, 0.1982, 0.8382], ["O", 0.2194, 0.5746, 0.8628], ["Al", 0.1941, 0.1875, 0.6876], ["Al", 0.9704, 0.7505, 0.6834], ["O", 0.6844, 0.3529, 0.7196], ["Sn", 0.3302, 0.4726, 0.6906], ["O", 0.1337, 0.7976, 0.6935], ["O", 0.8621, 0.2552, 0.8894], ["O", 0.4337, 0.5746, 0.8024], ["Al", 0.128, 0.1339, 0.5274], ["Al", 0.8218, 0.2842, 0.7335], ["O", 0.5262, 0.66, 0.5733], ["O", 0.0982, 0.5826, 0.4811], ["O", 0.1292, 0.0611, 0.7151], ["O", 0.3113, 0.2249, 0.587], ["O", 0.6354, 0.2295, 0.8761], ["O", 0.5461, 0.2373, 0.9528], ["Al", 0.704, 0.8065, 0.6467], ["O", 0.8857, 0.1335, 0.7256], ["O", 0.2048, 0.5224, 0.9462], ["O", 0.0279, 0.0572, 0.498], ["O", 0.3117, 0.9148, 0.8192], ["Al", 0.8923, 0.9793, 0.9275], ["O", 0.051, 0.4372, 0.892], ["Sn", 0.3613, 0.3046, 0.5302], ["O", 0.3877, 0.9173, 0.4883], ["O", 0.2728, 0.0939, 0.9578], ["O", 0.3206, 0.696, 0.6142], ["O", 0.2335, 0.4319, 0.5526], ["O", 0.3794, 0.3929, 0.9923], ["O", 0.598, 0.3201, 0.552], ["Sn", 0.7499, 0.5313, 0.8899], ["Al", 0.6322, 0.0409, 0.6269], ["O", 0.6613, 0.1147, 0.577], ["O", 0.5237, 0.1771, 0.7229], ["O", 0.3885, 0.7104, 0.8679], ["Sn", 0.0718, 0.6162, 0.8974], ["Sn", 0.0383, 0.1278, 0.7631], ["O", 0.2292, 0.218, 0.4967], ["O", 0.698, 0.4806, 0.8331], ["O", 0.9876, 0.6537, 0.641], ["Al", 0.3211, 0.0656, 0.6046], ["O", 0.4381, 0.4751, 0.5295], ["O", 0.3756, 0.9198, 0.5864], ["O", 0.76, 0.0631, 0.9478], ["O", 0.4646, 0.161, 0.5132], ["O", 0.5463, 0.3325, 0.6443], ["O", 0.808, 0.7802, 0.8092], ["O", 0.4717, 0.9478, 0.8861], ["Sn", 0.2795, 0.8794, 0.5337], ["O", 0.0064, 0.0064, 0.8876], ["O", 0.8593, 0.8625, 0.976], ["Sn", 0.6821, 0.9225, 0.804], ["Al", 0.5451, 0.4738, 0.8216], ["Al", 0.3, 0.2778, 0.7771], ["O", 0.351, 0.6502, 0.7028], ["Sn", 0.4718, 0.2856, 0.895], ["O", 0.2484, 0.3578, 0.8226], ["O", 0.1038, 0.2698, 0.9595], ["O", 0.9854, 0.0799, 0.9632], ["O", 0.4704, 0.8001, 0.7487], ["Al", 0.6181, 0.1674, 0.5269], ["O", 0.4721, 0.0868, 0.6361], ["O", 0.8368, 0.8483, 0.899], ["O", 0.8077, 0.7473, 0.6847], ["O", 0.9527, 0.6591, 0.7361], ["O", 0.0486, 0.7188, 0.9463], ["O", 0.2121, 0.031, 0.5572], ["O", 0.1051, 0.2748, 0.6553], ["Al", 0.0164, 0.5095, 0.7416], ["Sn", 0.404, 0.7584, 0.8044], ["O", 0.1438, 0.8312, 0.494], ["O", 0.0558, 0.9836, 0.7962], ["O", 0.3482, 0.137, 0.7927], ["O", 0.5097, 0.3403, 0.7964], ["O", 0.4512, 0.6671, 0.943], ["O", 0.0507, 0.7689, 0.8547], ["O", 0.8205, 0.3124, 0.5647], ["Al", 0.2129, 0.6902, 0.7211], ["O", 0.7571, 0.7107, 0.6043], ["Al", 0.9607, 0.3547, 0.5496], ["O", 0.3898, 0.9056, 0.9696], ["O", 0.4963, 0.4618, 0.8767], ["O", 0.614, 0.82, 0.9513], ["Sn", 0.7868, 0.7225, 0.7477], ["O", 0.0674, 0.2479, 0.559], ["O", 0.2997, 0.6981, 0.527], ["O", 0.6788, 0.6894, 0.891], ["O", 0.6296, 0.5094, 0.4805], ["O", 0.1636, 0.2479, 0.7488], ["O", 0.3228, 0.3707, 0.9102], ["O", 0.239, 0.6963, 0.7782], ["O", 0.3891, 0.3584, 0.4656], ["O", 0.291, 0.4635, 0.6294], ["O", 0.7255, 0.9565, 0.6631], ["O", 0.7216, 0.24, 0.4903], ["Al", 0.4128, 0.04, 0.8356], ["Sn", 0.1353, 0.9211, 0.8461], ["Sn", 0.2546, 0.5266, 0.7988], ["Sn", 0.7275, 0.4069, 0.5168], ["O", 0.8777, 0.8688, 0.4764], ["O", 0.2185, 0.0423, 0.6474], ["Sn", 0.167, 0.3471, 0.6045], ["Sn", 0.4201, 0.0225, 0.7424], ["O", 0.7338, 0.2329, 0.7799], ["O", 0.6436, 0.6336, 0.7437], ["O", 0.7701, 0.5458, 0.554], ["Sn", 0.5314, 0.784, 0.8931], ["Al", 0.5101, 0.6742, 0.7141], ["O", 0.903, 0.6125, 0.8712], ["Al", 0.675, 0.6712, 0.5571], ["Sn", 0.4684, 0.7876, 0.6133], ["O", 0.1505, 0.5463, 0.7148], ["O", 0.536, 0.0242, 0.7976], ["Sn", 0.3446, 0.5711, 0.5715], ["O", 0.9261, 0.3917, 0.7319], ["O", 0.2251, 0.9686, 0.8968], ["O", 0.9611, 0.9197, 0.6807], ["Sn", 0.7691, 0.9341, 0.5315], ["O", 0.144, 0.2363, 0.881], ["O", 0.6999, 0.7631, 0.5125], ["O", 0.7794, 0.0265, 0.8383], ["Al", 0.7571, 0.7605, 0.9383], ["Sn", 0.1208, 0.1081, 0.9231], ["O", 0.8015, 0.6116, 0.9516], ["Al", 0.6285, 0.4336, 0.6767], ["O", 0.3892, 0.1372, 0.8808], ["Sn", 0.7323, 0.2414, 0.9345], ["Al", 0.1693, 0.3647, 0.9227], ["O", 0.0717, 0.4879, 0.7957], ["O", 0.7608, 0.9128, 0.746]]}, "definitions": "The barrier for holes is the channel's valence edge less the insulator's, and that for electrons is the insulator's conduction edge less the channel's. By our own rule, the glass's valence edge passes over one filled level for every 20 anions, which in oxides usually puts it 0.2 to 0.7 eV under the highest, and with nitrogen can put it further. Its conduction edge passes over up to as many empty levels that are spread over fewer than ten atoms.", "notes_on_the_results": {"why_null": "Most of this design's stacks have no gap, so charge can cross their interfaces and pin the line-up. The mean barriers are left null, as are those of each stack with no gap."}, "run_times": ["r²SCAN and HSE06 on the channel's crystal in our DFT code (8 atoms): 41 s on 16 vCPUs (AMD EPYC).", "melt, quench and vibrations of the glass with PET-MAD, 6 runs (121 atoms): 2,527 to 3,013 s each on 4 vCPUs (AMD EPYC).", "r²SCAN relaxation of the glass in our DFT code, 6 runs (121 atoms): 102 to 208 s each on 16 vCPUs (AMD EPYC, Intel Xeon).", "levels of the glass in our DFT code, once with HSE06 and twice with dielectric-dependent PBE0, 6 runs (121 atoms): 276 to 430 s each on 16 vCPUs (AMD EPYC, Intel Xeon).", "melt and quench of the insulator on the channel with PET-MAD, 10 runs (243 atoms): 783 to 2,420 s each on 16 vCPUs (AMD EPYC, Intel Xeon).", "r²SCAN relaxation of the stack in our DFT code, 10 runs (243 atoms): 183 to 547 s each on 16 vCPUs (AMD EPYC, Intel Xeon)."]}